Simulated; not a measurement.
{"formula": "Sc6Ru5As", "space_group": "Immm", "property": "plasma frequency and Fermi velocity", "method": {"name": "r²SCAN", "program": "The DFT code and BoltzTraP2 26.3.1", "known_error": "In our tests on 28 metals, its plasma frequencies missed the measured ones by 13% in the median and were mostly too high, most of all in the magnets Fe and FeSn, at 1.7 and 2.6 times the measured."}, "notes": ["BoltzTraP2 interpolated the bands from 3306 irreducible k-points. The sums over the Fermi surface are at 300 K, without spin–orbit coupling. The plasma frequency is Drude's, unscreened. All electrons are taken to have one mean free path λ, which isn't calculated. Correlations that make electrons heavier are left out."], "values": {"plasma_frequency_eV": 4.11, "rms_fermi_velocity_1e5_m_per_s": 5.73, "resistivity_times_mean_free_path_1e-16_ohm_m2": 17.9, "lowest_plasma_frequency_eV": 2.58, "highest_plasma_frequency_eV": 5.88, "resistivity_times_mean_free_path_along_best_axis_1e-16_ohm_m2": 9.85, "resistivity_times_mean_free_path_along_worst_axis_1e-16_ohm_m2": 35.4}, "structure": {"cell": {"a": 4.506, "b": 6.546, "c": 13.53}, "sites": [["Sc", "4g", 0, 0.2348, 0], ["Sc", "8l", 0, 0.2574, 0.3293], ["Ru", "2b", 0, 0.5, 0.5], ["Ru", "4i", 0, 0, 0.1674], ["Ru", "4j", 0.5, 0, 0.3361], ["As", "2c", 0.5, 0.5, 0]], "relaxed_in": "r²SCAN", "starting_structure": "a calculated one from the Alexandria database"}, "ground_state": {"method": "r²SCAN", "program": "dft", "energy_above_hull_meV_per_atom": 35, "magnetic_order": "none"}, "notes_on_the_results": {"notes": ["The plasma frequency is 5.88 eV along b, 3.09 along a and 2.58 along c, with a root mean square of 4.11. On their own k-mesh, these sums have 0.33 states per eV and atom at the Fermi level.", "The resistivity times λ is 9.85 × 10⁻¹⁶ Ω m² along b, 26.4 along a and 35.4 along c, with a harmonic mean of 17.9."]}, "run_times": {"this_property": ["r²SCAN single point with band energies, 11 runs (12 atoms, 240 k-points): from 9 s (bands at 66 k-points) to 48 s (bands at 1,102 k-points) on 16 vCPUs (AMD EPYC), summing to 4.9 min.", "BoltzTraP2, band interpolation and Boltzmann transport, 4 runs (12 atoms): from 4 s (4 bands, 66 irreducible k-points) to 13 s (6 bands, 1,178 irreducible k-points) on 4 vCPUs (AMD EPYC), summing to 28 s.", "BoltzTraP2, band interpolation and Boltzmann transport (12 atoms, 6 bands, 3,306 irreducible k-points): 35 s on 32 vCPUs (AMD EPYC).", "Together these used 99 vCPU-minutes."]}}